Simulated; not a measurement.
{"formula": "Nb2IrTe6", "space_group": "C2/m", "property": "orbital make-up of the electronic states", "method": {"name": "r²SCAN+rVV10, with Löwdin's projections of the states", "program": "our DFT code", "known_error": "In our tests on 61 crystals, our DFT code and VASP agreed within 0.05 eV on a centre and 1 point on a share nine times in ten, but another choice of orbitals often changes a share by 10 to 60% of itself, and typically moves a centre by 0.1 eV, or by 0.3 for an early metal's d and 0.7 for a metal's p."}, "notes": ["Our DFT code projects the states on free atoms' orbitals, made orthogonal by Löwdin's method, and our own script averages over energy, so counts and shares are approximate.", "A shell's centre is the mean energy of the middle 80% of its filled states, over all its element's atoms, and its marks are the means around their 10% and 90% points. Its count includes its share of the bonds, so a formally empty shell has one too.", "Energies are from the Fermi level, and states are counted down to −12 eV, or −17 for Nb 4d, Te 5s and Te 5p. A shell may have gaps between its marks, so its centre is a mean and needn't be a level. Weight in a distant band can pull a mark far out, and the centre too.", "Densities of states are of both spins, and are converged to about 5%, except beside narrow peaks and in dips. Those at the Fermi level are averaged over about 0.1 eV, so beside a steep edge they take in its tail.", "The rest of the states lies in shells that aren't named, such as most elements' outer s, or in no orbital, as between the atoms. Most metals' empty p shells aren't projected on, so their neighbours' counts and shares take in part of that weight.", "These states are calculated without spin–orbit coupling, which would split Ir 5d and Te 5p."], "values": {"filled_shells": {"Ir 5d": {"electrons_per_atom": 8.1, "centre_eV": -2.76, "lower_mark_eV": -5.2, "upper_mark_eV": -0.7}, "Nb 4d": {"electrons_per_atom": 4.3, "centre_eV": -2.12, "lower_mark_eV": -6.5, "upper_mark_eV": -0.4}, "Te 5s": {"electrons_per_atom": 1.8, "centre_eV": -11.31, "lower_mark_eV": -12.4, "upper_mark_eV": -7.4}, "Te 5p": {"electrons_per_atom": 4.1, "centre_eV": -2.99, "lower_mark_eV": -5.2, "upper_mark_eV": -0.8}}, "states_at_the_fermi_level_per_eV_per_atom": 0.48, "mean_states_per_eV_per_atom_in_ranges_from_the_fermi_level": {"−1.5 to 0 eV": 0.87, "−0.3 to 0 eV": 0.66, "0 to 0.3 eV": 0.46, "0 to 1.5 eV": 0.35}, "shares_at_the_fermi_level_percent": {"Te 5p": 47, "Nb 4d": 37, "Ir 5d": 11, "Te 5s": 2, "the rest": 3}, "states_at_the_fermi_level_per_eV_per_atom_of_its_element": {"Ir 5d": 0.47, "Nb 4d": 0.8, "Te 5s": 0.016, "Te 5p": 0.34}}, "structure": {"cell": {"a": 15.017, "b": 3.637, "c": 9.049, "beta": 104.22}, "sites": [["Ir", "2a", 0, 0, 0], ["Nb", "4i", 0.3162, 0, 0.6212], ["Te", "4i", 0.128, 0, 0.5708], ["Te", "4i", 0.1795, 0, 0.1305], ["Te", "4i", 0.4947, 0, 0.2085]], "relaxed_in": "r²SCAN+rVV10", "starting_structure": "a calculated one from the Alexandria database"}, "ground_state": {"method": "r²SCAN+rVV10", "program": "our DFT code", "energy_above_hull_meV_per_atom": 88, "magnetic_order": "none"}, "notes_on_the_results": {"notes": ["Within 1.5 eV of the Fermi level the density of states, per eV and atom and averaged over about 0.1 eV, is highest (1.11) at −1.05 eV. Within 1.5 eV of the Fermi level it is lowest (0.23) at +1.45 eV."]}, "run_times": {"this_property": ["Our DFT code, r²SCAN+rVV10 single point with density of states (9 atoms, 400 k-points, 2,888-point k-mesh for the density of states): 68 s on 16 vCPUs (AMD EPYC)."]}}